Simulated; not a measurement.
{"formula": "Ag2InGa", "space_group": "R3m", "property": "Bader charges", "method": {"name": "r²SCAN, with Bader's analysis of the density", "program": "our DFT code", "known_error": "In our tests on over 100 crystals, our DFT code's and VASP's mean charges of an element differed by 0.01 e in the median, and by about 0.3 e at most, in perchlorates, where our DFT code's match a calculation with all the electrons."}, "notes": ["A Bader charge is not an oxidation state: in a salt it's usually smaller, and in an alloy it also counts how the atoms share the space.", "Our own script averages the atoms' charges, and gives any maximum of the density on a bond between two like atoms of a non-metal or metalloid to those atoms.", "Electrons between the atoms, as in an electride, count as an atom's unless the density has a maximum there."], "structure": {"cell": {"a": 3.105, "c": 27.173}, "sites": [["Ag", "3a", 0, 0, 0], ["Ag", "3a", 0, 0, 0.1765], ["In", "3a", 0, 0, 0.4217], ["Ga", "3a", 0, 0, 0.5883]], "relaxed_in": "r²SCAN", "starting_structure": "a calculated one from the Alexandria database"}, "values": {"mean_charges_e": {"Ag": -0.17, "In": 0.16, "Ga": 0.19}, "mean_basin_volumes_Å3": {"Ag": 19.2, "In": 20.5, "Ga": 16.7}}, "ground_state": {"method": "r²SCAN", "program": "our DFT code", "energy_above_hull_meV_per_atom": 91, "magnetic_order": "none"}, "run_times": {"this_property": ["Our DFT code, r²SCAN single point with Bader charges (4 atoms, 2,646 k-points): 22 s on 4 vCPUs (AMD EPYC)."]}}